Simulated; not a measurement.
{"subject": "Si with Al on 0.781% of the Si sites (3.9×10²⁰ cm⁻³)", "series": ["Dopants on 0.781% of the Si sites of Si (3.9×10²⁰ cm⁻³)", "Al in Si"], "host": {"name": "Si", "space_group": "Fd-3m", "conventional_vectors_ang": {"a": [5.444, 0.0, 0.0], "b": [0.0, 5.444, 0.0], "c": [0.0, 0.0, 5.444]}, "about": "Its lattice was relaxed beforehand in our DFT code, with r²SCAN.", "conduction_edge_at": "0.83 of the way from Γ to X", "valence_edge_at": "Γ"}, "cell": {"about": "One neutral dopant in a periodic cell with the undoped lattice, so the dopants form an ordered array, all of them substitutional, with no pairs, clusters or compensating defects. It doesn't show whether so much can be dissolved, or how much of it would be active in a real sample. In particular, one neutral dopant can't form a negative DX centre by taking another's electron.", "formula": "Si127Al", "nearest_dopants_apart_ang": 15.4, "vectors_ang": [[0.0, 10.889, 10.889], [10.889, 0.0, 10.889], [10.889, 10.889, 0.0]]}, "structure": {"method": "r²SCAN in VASP 6.6.1 (our patched build), on a k-mesh of 3×3×3, through Γ, with our own optimiser. PBEsol first relaxed 6 starts with no symmetry in a cell of 64 atoms: the dopant on its site, with its neighbours moved out or in, with a bond broken in either of two ways, and shaken. r²SCAN then relaxed the lowest few there, each with the symmetry that it nearly had, and the best once more with no symmetry and a bond stretched. The lowest, and up to three others that might be lower at this concentration, were then relaxed in this cell. A form with less symmetry is taken only if it's lower by about 0.03 eV. In r²SCAN, a dopant whose valence differs from the replaced atom's began with a moment, and unless one is given lost it, or was lower without it. A hybrid's own relaxation, which wasn't run, might trap a carrier that this leaves free.", "site": "Si site, beside 4 Si", "point_group": "-43m", "keeps_the_site's_symmetry": true, "dopant's_move_ang": 0.0, "bonds_ang": ["Si 2.415", "Si 2.415", "Si 2.415", "Si 2.415"], "the_replaced_atom's_bonds_ang": ["Si 2.357", "Si 2.357", "Si 2.357", "Si 2.357"], "atoms_near_the_dopant_ang": ["Al 0.000 0.000 0.000", "Si -1.394 1.395 1.394", "Si 1.395 -1.395 1.394", "Si -1.395 -1.395 -1.395", "Si 1.394 1.394 -1.395", "Si 2.730 2.730 -0.013", "Si -2.730 -2.730 -0.013", "Si 2.730 -0.013 2.730", "Si 0.013 -2.730 2.730", "Si -2.730 -0.013 -2.730", "Si 0.013 2.730 -2.730", "Si -0.013 2.730 2.730", "Si -2.730 0.013 2.730", "Si -2.730 2.730 0.013", "Si -0.013 -2.730 -2.730", "Si 2.730 0.013 -2.730", "Si 2.730 -2.730 0.013"]}, "lattice_strain": {"method": "r²SCAN in VASP 6.6.1 (our patched build): the doped cell's stress, less the undoped cell's and corrected for the plane waves' cutoff and the forces left on its atoms, over the host's stiffness. This is the strain that would free the cell, to first order, averaged over the dopant's orientations. It includes the free carriers' own effect. The bands below are at the undoped lattice, and the gap's further change is the undoped host's under this strain, in r²SCAN.", "known_error": "Against measured lattices, for 17 dopants in Si, Ge, diamond, GaAs, GaSb and two oxides, the median error in the strain over the dopants' density was 0.25 Å³, or 9%, with every sign right, which passed our check. In those oxides, Nb's in SrTiO₃ was 1% too large, and Sn's in In₂O₃ 37% too small. It has no layered host.", "mean_linear_strain_percent": 0.07, "linear_strain_over_the_dopants'_density_ang3": 1.82, "gap's_further_change_eV": 0.004}, "bands": {"method": "Each method is a self-consistent run in VASP 6.6.1 (our patched build) on the structure above, with a Gaussian smearing of 0.08 eV and no spin–orbit coupling. Our own script unfolds its orbitals by projecting them on the host's Bloch states. A doped cell's band edge is where most of the weight of the host's edge state has gone, so the dopant's own states may lie in the gap beyond it. Where the dopant splits degenerate states, an edge or valley is the mean of those that fold onto one k-point of the cell. Changes are from the same cell with no dopant, and an edge's own shift is against the mean potential at the cores of the host's atoms beyond the dopant's neighbours. A share on an atom is that of the weight within all the atoms' spheres. Carriers count as free where over half of their orbital (or 35%, if that gives a whole number of them) lies on the host's few states nearest the edge, or nearly all on its nearest dozen, and the edge itself holds some. Two filled orbitals that share one such state evenly count as one. The plane waves reach 330 eV, with the PAW files Al_GW and Si_GW. The undoped host's Fermi surface for that many carriers comes from fine k-meshes of its primitive cell, in the same method, at 0 K, and gives the rigid bands' values. The unfolded band's shift and slope at 4 pairs of k-points then give the values with the dopant, and those with the same carriers in a uniform background in its place. Those points lie away from the array's Bragg planes, on HSE06's surface for the nearest of 0.5, 1, 2 or 3 carriers in the cell. An ordered array also slows an orbital just by mixing in the host's states that it folds nearby, as a random alloy wouldn't. So the slope is divided by that which the same mixture of up to 14 of the nearest would have in the rigid bands. The Fermi level and the edges keep the array's repulsion between those states, except among nearly level ones, whose mean is taken. The optical mass is ne²/ε₀ωp², with ωp unscreened, so a measured plasma edge lies lower by about √ε∞. It has no enhancement by phonons. None of these functionals has the carriers' dynamical screening, which narrows a real doped crystal's gap, and only the hybrid has part of their exchange. The array folds host states near the valence edge onto each other, and the dopant's self-consistent potential mixes them. The scattering potential is the root-mean-square matrix element between those that first become nearly level, about 0.23 eV from the edge and 0.50 Å⁻¹ apart, times the cell's volume. Where a second band is nearly level at the same wavevector, the mean includes the element with it too, which may be zero by symmetry. In the Born approximation the rate of scattering between them goes as its square. It isn't a mobility, and says nothing of scattering between other states. It's left out where the dopant mixes them strongly with further levels.", "known_error": "The masses missed our check against measured plasma energies: for 10 pairs of host and dopant, HSE06's median error was 32%, and the meta-GGAs' 19 to 34%. In HSE06, Mo in In₂O₃ got no mass, and counts as a miss. P in Ge was within 1%, Sn in In₂O₃ about 10% too light, C in GaAs 45% too heavy, and Nb in SrTiO₃ 65% too light. Two labs' masses for Al in ZnO themselves differ by a factor of 1.8. The rise of the absorption edge, or of the Fermi level over the valence edge, missed our check: for 10 donors in oxides and GaN, HSE06's was always above the measured one, by a median of 0.24 eV, or 82%, and the meta-GGAs' by 0.23 to 0.29 eV. It had the right order in 39 of the 41 pairs of one lab's samples that differ by over 0.05 eV. The gap's narrowing by carriers missed our check: for Si in β-Ga₂O₃ and Zn in GaAs, HSE06 gave only about 12% of that inferred from measurements, and the meta-GGAs about 5%. In our tests on F in ZnO and Al in Si, a cutoff of 620 eV with finer grids moved the meta-GGAs' change of gap, Fermi level and mass by at most 1%. For Al in 54 atoms of Si, a finer k-mesh moved HSE06's by 3%, 1% and under 1%. The array's shape matters. For 147 dopants in two shapes of cell, scaled to one concentration, r²SCAN's change of gap differed by a median of 0.012 eV (28% of it), and for one in ten by over 0.04 eV, or more than its own size. Between two shapes of cell, for 120 donors and acceptors in r²SCAN, the dopant's effect on the Fermi level differed by a median of 0.006 eV (2% of its depth), and for one in ten by over 0.04 eV (9%). Its effect on the mass differed by under 4% of the mass for nine in ten.", "HSE06, a screened hybrid": {"k_mesh": "2×2×2, through Γ", "spin": "It was run without spin.", "outcome": "Each dopant gives 1 free hole to the host's valence band, or 3.9×10²⁰ cm⁻³.", "undoped_gap_eV": 1.143, "gap_change_eV": -0.074, "conduction_edge": {"shift_eV": 0.026, "weight_kept_percent": 99, "on_the_dopant_percent": 0.4}, "valence_edge": {"shift_eV": 0.1, "weight_kept_percent": 92, "on_the_dopant_percent": 2.6, "split_between": [{"shift_eV": -0.477, "weight_percent": 7}, {"shift_eV": 0.1, "weight_percent": 92}]}, "free_holes": {"with_the_dopant": {"fermi_level_below_the_valence_edge_eV": 0.158, "fermi_level_below_the_conduction_edge_eV": 1.228, "optical_mass_in_electron_masses": 0.359, "unscreened_plasma_energy_eV": 1.22}, "undoped_in_a_uniform_background": {"gap_change_eV": -0.006, "fermi_level_below_the_valence_edge_eV": 0.165, "optical_mass_in_electron_masses": 0.341, "unscreened_plasma_energy_eV": 1.25}, "undoped_with_rigid_bands": {"fermi_level_below_the_valence_edge_eV": 0.162, "optical_mass_in_electron_masses": 0.343, "unscreened_plasma_energy_eV": 1.25, "states_at_the_fermi_level_per_eV_cm3": 3.7e+21}}, "band_at_the_fermi_surface": {"slope_over_the_undoped_band's": 0.96, "at_each_pair_of_k_points": [0.96, 0.95, 0.96, 0.95], "with_only_the_seven_nearest_put_down_to_the_array": 0.96, "with_the_array's_own_slowing": 0.9, "weight_kept_percent": 87, "on_the_dopant_percent": 3.0, "mostly_in_its_shell": "p", "on_the_replaced_atom_when_undoped_percent": 0.8}, "scattering_potential_for_holes_eV_ang3": 54.0}, "r²SCAN, a meta-GGA": {"k_mesh": "5×5×5, through Γ", "spin": "It was run without spin.", "outcome": "Each dopant gives 1 free hole to the host's valence band, or 3.9×10²⁰ cm⁻³.", "undoped_gap_eV": 0.779, "gap_change_eV": -0.054, "conduction_edge": {"shift_eV": 0.027, "weight_kept_percent": 99, "on_the_dopant_percent": 0.4}, "valence_edge": {"shift_eV": 0.081, "weight_kept_percent": 92, "on_the_dopant_percent": 2.5}, "free_holes": {"with_the_dopant": {"fermi_level_below_the_valence_edge_eV": 0.158, "fermi_level_below_the_conduction_edge_eV": 0.883, "optical_mass_in_electron_masses": 0.352, "unscreened_plasma_energy_eV": 1.23}, "undoped_in_a_uniform_background": {"gap_change_eV": 0.008, "fermi_level_below_the_valence_edge_eV": 0.164, "optical_mass_in_electron_masses": 0.336, "unscreened_plasma_energy_eV": 1.26}, "undoped_with_rigid_bands": {"fermi_level_below_the_valence_edge_eV": 0.164, "optical_mass_in_electron_masses": 0.336, "unscreened_plasma_energy_eV": 1.26, "states_at_the_fermi_level_per_eV_cm3": 3.6e+21}, "rigid_bands'_change_with_spin_orbit_coupling": {"fermi_level's_depth_eV": 0.015, "optical_mass_percent": 3}}, "band_at_the_fermi_surface": {"slope_over_the_undoped_band's": 0.95, "at_each_pair_of_k_points": [0.96, 0.95, 0.95, 0.95], "with_only_the_seven_nearest_put_down_to_the_array": 0.95, "with_the_array's_own_slowing": 0.91, "weight_kept_percent": 88, "on_the_dopant_percent": 2.9, "mostly_in_its_shell": "p", "on_the_replaced_atom_when_undoped_percent": 0.8}, "scattering_potential_for_holes_eV_ang3": 51.0}, "TASK, a meta-GGA made for band gaps": {"k_mesh": "5×5×5, through Γ", "spin": "It was run without spin.", "outcome": "Each dopant gives 1 free hole to the host's valence band, or 3.9×10²⁰ cm⁻³.", "undoped_gap_eV": 1.024, "gap_change_eV": -0.056, "conduction_edge": {"shift_eV": 0.029, "weight_kept_percent": 99, "on_the_dopant_percent": 0.4}, "valence_edge": {"shift_eV": 0.085, "weight_kept_percent": 93, "on_the_dopant_percent": 2.2}, "free_holes": {"with_the_dopant": {"fermi_level_below_the_valence_edge_eV": 0.179, "fermi_level_below_the_conduction_edge_eV": 1.148, "optical_mass_in_electron_masses": 0.32, "unscreened_plasma_energy_eV": 1.29}, "undoped_in_a_uniform_background": {"gap_change_eV": 0.009, "fermi_level_below_the_valence_edge_eV": 0.187, "optical_mass_in_electron_masses": 0.307, "unscreened_plasma_energy_eV": 1.32}, "undoped_with_rigid_bands": {"fermi_level_below_the_valence_edge_eV": 0.187, "optical_mass_in_electron_masses": 0.306, "unscreened_plasma_energy_eV": 1.32, "states_at_the_fermi_level_per_eV_cm3": 3.2e+21}}, "band_at_the_fermi_surface": {"slope_over_the_undoped_band's": 0.96, "at_each_pair_of_k_points": [0.96, 0.95, 0.96, 0.96], "with_only_the_seven_nearest_put_down_to_the_array": 0.96, "with_the_array's_own_slowing": 0.92, "weight_kept_percent": 90, "on_the_dopant_percent": 2.7, "mostly_in_its_shell": "p", "on_the_replaced_atom_when_undoped_percent": 0.8}, "scattering_potential_for_holes_eV_ang3": 49.0}, "LAK, a meta-GGA made for gaps and bonding": {"k_mesh": "5×5×5, through Γ", "spin": "It was run without spin.", "outcome": "Each dopant gives 1 free hole to the host's valence band, or 3.9×10²⁰ cm⁻³.", "undoped_gap_eV": 1.136, "gap_change_eV": -0.061, "conduction_edge": {"shift_eV": 0.028, "weight_kept_percent": 99, "on_the_dopant_percent": 0.4}, "valence_edge": {"shift_eV": 0.089, "weight_kept_percent": 91, "on_the_dopant_percent": 2.8, "split_between": [{"shift_eV": -0.46, "weight_percent": 8}, {"shift_eV": 0.089, "weight_percent": 91}]}, "free_holes": {"with_the_dopant": {"fermi_level_below_the_valence_edge_eV": 0.154, "fermi_level_below_the_conduction_edge_eV": 1.229, "optical_mass_in_electron_masses": 0.375, "unscreened_plasma_energy_eV": 1.19}, "undoped_in_a_uniform_background": {"gap_change_eV": 0.008, "fermi_level_below_the_valence_edge_eV": 0.163, "optical_mass_in_electron_masses": 0.353, "unscreened_plasma_energy_eV": 1.23}, "undoped_with_rigid_bands": {"fermi_level_below_the_valence_edge_eV": 0.163, "optical_mass_in_electron_masses": 0.352, "unscreened_plasma_energy_eV": 1.23, "states_at_the_fermi_level_per_eV_cm3": 3.7e+21}}, "band_at_the_fermi_surface": {"slope_over_the_undoped_band's": 0.94, "at_each_pair_of_k_points": [0.94, 0.94, 0.94, 0.94], "with_only_the_seven_nearest_put_down_to_the_array": 0.94, "with_the_array's_own_slowing": 0.88, "weight_kept_percent": 86, "on_the_dopant_percent": 3.4, "mostly_in_its_shell": "p", "on_the_replaced_atom_when_undoped_percent": 0.8}, "scattering_potential_for_holes_eV_ang3": 52.0}, "agreement": "The methods agree on the number of free carriers. At the undoped lattice the gap narrows in HSE06, r²SCAN, TASK and LAK. Against the rigid bands', the optical mass changes by no more than 8% in HSE06, r²SCAN, TASK and LAK."}, "run_times": ["PBEsol relaxation of a doped cell in VASP, 6 runs (64 atoms): 161 to 287 s each on 8 vCPUs (AMD EPYC, Intel Xeon).", "r²SCAN relaxation of a doped cell in VASP (64 atoms): 528 s on 16 vCPUs (AMD EPYC).", "r²SCAN relaxation of a doped cell in VASP, 2 runs (64 to 128 atoms): 786 to 911 s each on 32 vCPUs (AMD EPYC).", "r²SCAN bands of the doped cell in VASP (128 atoms): 1,623 s on 32 vCPUs (AMD EPYC).", "r²SCAN stress of the doped cell in VASP (128 atoms): 1,961 s on 32 vCPUs (AMD EPYC).", "r²SCAN stress of the undoped cell in VASP (128 atoms): 2,045 s on 32 vCPUs (AMD EPYC).", "r²SCAN bands of the undoped cell in VASP (128 atoms): 1,024 s on 32 vCPUs (AMD EPYC).", "r²SCAN bands of the undoped cell with carriers in a uniform background in VASP (128 atoms): 1,368 s on 32 vCPUs (AMD EPYC).", "TASK bands of the doped cell in VASP (128 atoms): 1,434 s on 32 vCPUs (AMD EPYC).", "TASK bands of the undoped cell in VASP (128 atoms): 1,072 s on 32 vCPUs (Intel Xeon).", "TASK bands of the undoped cell with carriers in a uniform background in VASP (128 atoms): 1,362 s on 32 vCPUs (Intel Xeon).", "LAK bands of the doped cell in VASP (128 atoms): 1,031 s on 32 vCPUs (AMD EPYC).", "LAK bands of the undoped cell in VASP (128 atoms): 982 s on 32 vCPUs (AMD EPYC).", "LAK bands of the undoped cell with carriers in a uniform background in VASP (128 atoms): 1,482 s on 32 vCPUs (AMD EPYC).", "HSE06 bands of the doped cell in VASP (128 atoms): 12,093 s on 32 vCPUs (AMD EPYC).", "HSE06 bands of the undoped cell in VASP (128 atoms): 9,549 s on 32 vCPUs (Intel Xeon).", "HSE06 bands of the undoped cell with carriers in a uniform background in VASP (128 atoms): 14,796 s on 32 vCPUs (AMD EPYC)."]}